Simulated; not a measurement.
{"formula": "Zr6SnSb", "space_group": "Amm2", "property": "optical response and colour of a metal", "method": {"name": "r²SCAN", "program": "dft", "known_error": "In our tests on 21 metals, its reflectance near 633 nm missed the measured one by 4 percentage points in the median, but by 19 to 28 in copper, TiN and AuAl₂, and in an earlier test by 38 in VN."}, "notes": ["The spectrum is that of independent particles, without local fields or spin–orbit coupling. The free electrons' damping isn't calculated, but taken as 0.1 eV. The transitions between bands are smeared by 0.1 eV, and their lifetimes, which would smooth peaks and dips, are left out.", "A reflectance is a flat surface's at normal incidence, and the colour is that of its mirror reflection in daylight. They and ε are means over polarisations. The film is free-standing and has that mean ε, and the sunlight is AM1.5G. The sphere is far smaller than the wavelength, and a value for a range is a mean over photon energy.", "The lowest plasmon is taken as the first energy at which ε₁ rises through zero with an ε₂ under 2, or under 5 if that zero is sharp. The strongest peak of energy loss can lie far higher. Over 8 eV ε₁ often grazes zero, so the plasmon can be many eV wide, and another zero could have counted. Its energy hasn't been tested against measurement."], "structure": {"cell": {"a": 5.156, "b": 6.719, "c": 10.27}, "sites": [["Zr", "2a", 0, 0, 0], ["Zr", "2b", 0.5, 0, 0.2601], ["Zr", "4d", 0, 0.227, 0.7288], ["Zr", "4e", 0.5, 0.2282, 0.5316], ["Sn", "2a", 0, 0, 0.4617], ["Sb", "2b", 0.5, 0, 0.7981]], "relaxed_in": "r²SCAN", "starting_structure": "a calculated one from the Alexandria database"}, "values": {"unscreened_plasma_energy_of_free_electrons_eV": 2.83, "least_unscreened_plasma_energy_over_polarisations_eV": 2.38, "polarisation_of_plasmon_and_onset": "along c", "lowest_plasmon_eV": 16.6, "interband_onset_eV": null, "reflectance_percent": {"450 nm": 49, "550 nm": 54, "633 nm": 56, "650 nm": 56}, "permittivity_at_633_nm": {"ε1": 1.1, "ε2": 23}, "interband_ε2": {"0.5 eV": 65, "0.75 eV": 49, "1 eV": 43, "1.25 eV": 30, "1.5 eV": 25, "2 eV": 23, "3 eV": 14, "5 eV": 10}, "colour_CIELAB": {"L*": 78, "a*": 0, "b*": 5, "C*": 5}, "sunlight_absorbed_by_an_opaque_piece_percent": 43, "daylight_through_a_10_nm_film_percent": 22, "width_of_hyperbolic_range_eV": 0.0, "absorption_of_a_small_sphere_in_water_um2_per_um3": {"400 to 700 nm": 14, "700 to 1350 nm": 4.7}, "mean_interband_ε2_from_800_to_2500_nm": 41}, "ground_state": {"method": "r²SCAN", "program": "dft", "energy_above_hull_meV_per_atom": 55, "magnetic_order": "none"}, "notes_on_the_results": {"notes": ["The free electrons' plasma energy is 2.83 eV (2.4 along a, 3.0 along b and 3.1 along c). The plasmon is given for light polarised along c, where the crystal conducts best. That polarisation's ε₁ first rises through zero at 0.37 eV, but with an ε₂ of 85 that is too damped to count as a plasmon. The lowest zero that is sharp, or has little loss, is the plasmon at 16.60 eV.", "For light polarised along c, the ε₂ of the transitions between bands is already over 1 at 0.3 eV, the lowest energy that is looked at, so no onset is given. A clear window, in which it stays under 1 just above the plasmon, is looked for only where the plasmon lies under 5 eV.", "At 633 nm, by axis, ε is 5.7 + 23i along a, −1.1 + 25i along b and −1.3 + 22i along c. Depending on the polarisation, it reflects 53% along a, 58% along b and 56% along c, a contrast of 5 points.", "The absorption of a small sphere of it in water has no strong, clear peak between 0.5 and 5 eV, but rises to 51 μm² per μm³ by 5 eV. The sphere's plasmon needs ε₁ near −3.5 and a small ε₂.", "From 0.37 eV to 2.61 eV, ε₁ is negative for one polarisation and positive for another, and that is the widest of several such stretches. But to count as hyperbolic it has to be larger in size than ε₂ in both, and no such range is 0.05 eV wide. Within that stretch it comes nearest at 1.34 eV, where ε is 6.0 + 25i along a, −0.89 + 29i along b and −6.7 + 28i along c."]}, "run_times": {"this_property": ["r²SCAN single point with independent-particle optics (8 atoms, 360 k-points, 180-point k-mesh for the optics, 133 bands, k·p interpolation between the k-points): 2.1 min on 4 vCPUs (AMD EPYC)."]}}